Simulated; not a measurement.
{"title": "A matched pair for the selective deposition of Mo: MoCl₅, with CF₃C₂H₄SH as the inhibitor, on TiN(100) and on Al₂O₃", "precursor": "MoCl₅ [molybdenum pentachloride]", "inhibitor": "CF₃C₂H₄SH [3,3,3-trifluoropropanethiol]", "series": ["Selective deposition: MoCl₅ [molybdenum pentachloride], after each inhibitor, on two surfaces. The first is bare TiN(100), and the second is amorphous Al₂O₃ with 7.2 OH per nm²"], "method": "Plane-wave PAW DFT, on periodic slabs. Learned potentials quenched any glass and proposed the poses and paths, and r²SCAN+rVV10 refined the lowest, so it gives the structures, bond lengths and charges. The other functionals' energies are single points on those structures, with hybrids only where the slab has a gap. A lower pose or path may exist, and only a few sorts of first reaction were searched. On a layer those were up to three sorts at what is left of the surface, and one attack on the inhibitor.", "known_errors": "Such calculations failed our test of whether they predict a measured selectivity. A kinetic rule, which we fixed beforehand, turned their energies into a call of growth on one surface, on the other, or with no selectivity. It was right for 22 of 50 published cases (44%), where always saying “no selectivity” is right for 25. Of the 25 selective cases it got 6 and had 3 backwards, and it called 9 of the other 25 selective. Where all the functionals agreed it was right for 19 of 38. On 24 further cases it got 11, as does that same guess. This tests the slabs, the energies and that rule together, and says nothing of any one energy's accuracy. The simpler comparisons of rates that are given here weren't tested themselves, and neither they nor the methods' agreement should be read as a forecast of whether or where a film grows. Each surface is one small, ideal patch, which is taken to stay as it is. A rate is that of the most reactive site that was found, however scarce, so a face with few such sites can seem as reactive as one with many. Steps, grain boundaries, dirt, later reactions, the precursor's decomposition in the gas and the growth of nuclei are left out, so a ratio of first steps' rates isn't a film's selectivity. This method's transition states missed our check against measurements: r²SCAN+rVV10 put 18 of 19, mostly of small molecules on silicon and metals, lower against the gas than experiments do, and was off by 0.38 eV on average (76% of their mean size, or 3.7 decades in a rate at 250 °C), and rev-vdW-DF2 by 0.30 eV (59%). A second check judged r²SCAN+rVV10's mean errors by pass marks that we fixed beforehand. Its measurements are mostly of small molecules, and its desorptions mostly of weakly bound ones, near 200 K. The 55 free-energy barriers to desorption from metals were 22% off, mostly too high, which passes, but is no better than guessing one value for all (rev-vdW-DF2 was 30% off, mostly too low, and misses). Without Au and Ag r²SCAN+rVV10's error is 32%, which would miss. The 31 on bare oxides and graphite were 18% off, which passes (rev-vdW-DF2 was 29% off, and misses). The 20 prefactors of desorption were 1.5 decades off, mostly too high, which only just passes, but is no better than guessing one value for all. The 16 free-energy barriers to a first reaction on metals were 26% off, mostly too low, which misses (rev-vdW-DF2 was 26% off, mostly too low, and misses). The 14 free-energy barriers to a layer's decomposition on metals were 51% off, mostly too high, which misses, and is no better than guessing one value for all (rev-vdW-DF2 was 50% off, and misses). The worst was four times too high, in a perfect layer that left its fragments no free site, and 3 more layers gave no value. The 10 chances that a precursor reacts at a collision were 4.2 decades off, too high in 8, which misses, and is no better than guessing one value for all (rev-vdW-DF2 was 4.0 decades off, too high in 8, and misses). About half of those references are our estimates from the dose that saturates a face, whereas the calculation is for its best site. The 12 chances that H₂ or CH₄ reacts at a collision with a metal were 1.6 decades off, too high in 12, which passes (rev-vdW-DF2 was 1.0 decades off, too high in 10, and passes). The 43 full layers' densities were 27% off, which misses. On metals the outcome was right for 42 of 43 molecules that react on heating, and 18 of 27 that leave whole, which misses. Another 5 of its slowest cases hadn't ended. No rate was checked for a precursor of Mo, Ru or Hf, on a native oxide, or for any precursor on a layer. The Al₂O₃ slab isn't in its lowest form. The values here count from the slab as it was prepared, unless they say otherwise.", "definitions": "Energies are electronic ones, in eV, with no zero-point term. A binding energy, a top and a reaction energy count from the surface and the molecule apart, and are negative where they lie lower. A reaction's top is its highest saddle, or what stands in for one, and its products may lie higher still. Its barrier is that top above the whole molecule's bound state, as it's given. No barrier was searched between that state and the gas or a path's start, so the desorption barrier is taken as the binding's size. A reaction's values are those of the site where its path was followed, and its product may lie lower at another. A table of the fastest reaction's rates takes each method's own fastest at each temperature. But on a layer each reaction's way in from the gas was followed too, and gives the top where it's the harder step. A layer's loss counts from the intact layer, with any co-reactant apart. It's that of one of the better-held molecules, so a weaker one may go sooner, and the last ones later. A method that has no value for it is given r²SCAN+rVV10's in the fates. Those and the uptakes are a freshly dosed layer's, before any co-reactant. A star marks what is bound to the surface, and ·H a molecule or ligand that has taken up a hydrogen.", "rates": {"about": "Rates are by transition-state theory, from each named method's energies on r²SCAN+rVV10's structures, with a value for each temperature. The spread is the range of the methods' logarithms. rev-vdW-DF2 and optB88-vdW are close kin, so their agreement shows little. Gases are ideal, with their translation, rigid rotation, symmetry number and spin. Calculated vibrations are r²SCAN+rVV10's harmonic ones, of the whole molecule and of the surface's light atoms that it engages. A small imaginary one counts as real, and any under 50 cm⁻¹ is raised to that. Vibrations from the clean face are r²SCAN+rVV10's harmonic ones for the same sort of state without the inhibitor, so they leave out any entropy that crowding takes. Estimated vibrations come from a rule of ours, which turns a gas's rigid motions into soft vibrations and is fitted to calculated ones, so their prefactors are only typical ones. On 919 calculated states, most of them outside that fit, it misses the free energy's thermal part by 12% on average (about 13-fold in a rate at 280 °C), and by far more with bulky ligands, so it's shifted to match a like calculated state where there is one. Every site is taken to cover 0.2 nm², to match the calculated one, to ignore its neighbours and to trap each molecule that strikes it while it's empty. Desorption follows from that by detailed balance. “At once” marks a constant over kT/h, about 10¹³ s⁻¹, where this theory fails and no spread is given. A reaction's rate is how fast an unreacted site is converted for good, if that were its only reaction. A product can fall back until its by-product leaves, or until a further step uses it up, which is assumed to take a second. Only the time that a site spends unreacted is counted, so a rate can exceed that step's. A layer's group that leaves as a molecule counts as lost only once it's in the gas. An H atom that splits off an arriving molecule on a metal is assumed not to return. The rate includes the wait for a molecule, so it can't exceed the collisions, and methods that all reach that limit may still differ on the barrier. Tunnelling, other conformers and a weakly bound molecule's free gliding are left out, so the spread isn't the whole error. These are single steps on an ideal face, and not rates of growth.", "celsius": [250, 400, 550], "pressures_Pa": {"precursor": 10, "inhibitor": 100}}, "surfaces": {"TiN(100)": {"is": "bare TiN(100)", "work_function_eV": {"r²SCAN+rVV10": 2.79}}, "Al₂O₃": {"is": "amorphous Al₂O₃ with 7.2 OH per nm²", "note": "This is one patch of 1.1 nm² of one glass, whose sites differ from each other and from other patches'.", "its_form_here": "These are the values of another form of the surface, 0.15 eV below the prepared one in r²SCAN+rVV10, to which it relaxed once a molecule was taken off.", "slab's_band_edges_from_the_vacuum_eV": {"r²SCAN+rVV10": {"highest_filled": -6.02, "lowest_empty": -1.62}, "HSE06-D3(BJ)": {"highest_filled": -6.81, "lowest_empty": -1.44}}}}, "precursor_on_the_clean_surfaces": {"TiN(100)": {"cell": "1.16 nm², 104 atoms before the gas, 3×3 k-points and 510 eV", "whole_molecule": {"held_by": "4 bonds between its Cl and the face's Ti and 1 bond between its Mo and the face's N", "shortest_distances_Å": {"its Cl to the face's Ti": 2.42, "its Mo to the face's N": 2.23}, "its_most_stretched_bond": "Mo–Cl, by 10%", "bader_charge_of_the_bound_molecule_e": -1.43, "binding_energy_eV": {"r²SCAN+rVV10": -6.57, "rev-vdW-DF2": -5.69, "optB88-vdW": -5.89, "spread": "0.88 eV (13%)"}, "vibrations": "calculated", "desorption": {"log10_prefactor_per_second_at_400_C": 18.9, "log10_rate_constant_per_second": {"r²SCAN+rVV10": [-43.1, -29.3, -20.5], "rev-vdW-DF2": [-34.6, -22.7, -15.1], "optB88-vdW": [-36.6, -24.2, -16.4], "spread": [8.5, 6.6, 5.4]}}}, "fastest_reaction_by_r²SCAN+rVV10_at_400_C": {"equation": "MoCl₅ → MoCl₄* + Cl*", "doubts": ["Some of these results are doubtful; see the notes after them."], "sort": "scission of its Mo–Cl bond", "lengths_at_its_top_Å": {"Mo–Cl, parting": 3.46}, "bader_charge_of_the_gas's_atoms_at_its_end_e": -1.78, "reaction_energy_eV": {"r²SCAN+rVV10": -6.79, "rev-vdW-DF2": -5.97, "optB88-vdW": -6.19, "spread": "0.82 eV (12%)"}, "vibrations": "calculated", "log10_prefactor_per_second_at_400_C": 12.8, "notes_on_the_results": {"doubts": ["By r²SCAN+rVV10 at 400 °C its product mostly falls back, so its rate rests on the assumed further step, and would be higher if that is quicker."]}}}}, "inhibitor_on_the_clean_surfaces": {"TiN(100)": {"cell": "1.16 nm², 104 atoms before the gas, 3×3 k-points and 570 eV", "whole_molecule": {"held_by": "1 bond between its S and the face's Ti", "shortest_distances_Å": {"its S to the face's Ti": 2.68}, "bader_charge_of_the_bound_molecule_e": -0.07, "binding_energy_eV": {"r²SCAN+rVV10": -0.99, "rev-vdW-DF2": -0.82, "optB88-vdW": -0.97, "spread": "0.17 eV (17%)"}, "vibrations": "calculated", "desorption": {"log10_prefactor_per_second_at_400_C": 17.5, "log10_rate_constant_per_second": {"r²SCAN+rVV10": [9.2, 11.0, 12.2], "rev-vdW-DF2": [10.8, 12.3, "at once"], "optB88-vdW": [9.4, 11.2, 12.3], "spread": [1.6, 1.3, null]}}}, "fastest_reaction_by_r²SCAN+rVV10_at_400_C": {"equation": "CF₃C₂H₄SH → C₃H₄F₃S* + H*, by S–H scission, with the H going to the face's N", "doubts": ["Some of these results are doubtful; see the notes after them."], "sort": "scission of its S–H bond at the face's N", "lengths_at_its_top_Å": {"S–H, parting": 1.52, "H–N, forming": 1.51}, "bader_charge_of_the_gas's_atoms_at_its_end_e": -0.31, "reaction_energy_eV": {"r²SCAN+rVV10": -1.22, "rev-vdW-DF2": -0.92, "optB88-vdW": -1.07, "spread": "0.30 eV (25%)"}, "vibrations": "calculated and estimated", "log10_prefactor_per_second_at_400_C": 13.3, "notes_on_the_results": {"doubts": ["By r²SCAN+rVV10 at 400 °C its H could return within a second, so its rate holds only if that H is carried off."]}}, "other_reactions": [{"equation": "CF₃C₂H₄SH → C₃H₄F₃S* + H*, by S–H scission, on the face's metal atoms", "r²SCAN+rVV10": {"reaction_energy_eV": -1.43}}, {"equation": "CF₃C₂H₄SH → C₃H₄F₃S* + H*, by C–H scission, with the H going to the face's N", "doubts": ["Some of these results are doubtful; see the notes after them."], "r²SCAN+rVV10": {"reaction_energy_eV": -0.42}, "notes_on_the_results": {"doubts": ["At 400 °C its product mostly falls back.", "Its reaction energy is that of a lower form of the product, to which no way was calculated."]}}]}, "Al₂O₃": {"cell": "1.11 nm², 111 atoms before the gas, 1×1 k-points and 570 eV", "whole_molecule": {"held_by": "1 bond between its S and the face's Al and 1 hydrogen bond between its F and the face's H", "shortest_distances_Å": {"its S to the face's Al": 2.58, "its F to the face's H": 2.1}, "bader_charge_of_the_bound_molecule_e": 0.01, "binding_energy_eV": {"r²SCAN+rVV10": -0.99, "rev-vdW-DF2": -0.85, "optB88-vdW": -1.06, "HSE06-D3(BJ)": -0.98, "ωB97M-V": -1.02, "spread": "0.21 eV (21%)"}, "vibrations": "calculated", "desorption": {"log10_prefactor_per_second_at_400_C": 17.8, "log10_rate_constant_per_second": {"r²SCAN+rVV10": [9.7, 11.5, 12.6], "rev-vdW-DF2": [11.0, 12.5, "at once"], "optB88-vdW": [9.0, 11.0, 12.2], "HSE06-D3(BJ)": [9.7, 11.5, 12.7], "ωB97M-V": [9.4, 11.3, 12.5], "spread": [2.0, 1.5, null]}}}, "fastest_reaction_by_r²SCAN+rVV10_at_400_C": {"equation": "OH* + CF₃C₂H₄SH → C₃H₄F₃S* + H₂O", "sort": "condensation of its S–H with the face's O–H group", "lengths_at_its_top_Å": {"S–H, parting": 2.0, "H–O, forming": 1.02, "Al–S, forming": 2.79}, "desorption_barrier_of_the_by_product_eV": {"r²SCAN+rVV10": 0.95, "rev-vdW-DF2": 0.83, "optB88-vdW": 0.89, "HSE06-D3(BJ)": 0.85, "ωB97M-V": 0.93, "spread": "0.12 eV (13%)"}, "vibrations": "calculated", "log10_prefactor_per_second_at_400_C": 12.0, "notes_on_the_results": {"doubts": ["A path with a saddle 0.76 eV lower was passed over, for its poorer product or its other stages."]}}, "other_reactions": [{"equation": "CF₃C₂H₄SH → C₃H₄F₃S* + H*, by S–H scission", "r²SCAN+rVV10": {"reaction_energy_eV": -0.61}, "notes_on_the_results": {"doubts": ["At 400 °C its product mostly falls back.", "A path with a saddle 0.14 eV lower was passed over, for its poorer product or its other stages."]}}]}}, "inhibitor_layers": {"TiN(100)": {"form": "a layer of C₃H₄SF₃ from CF₃C₂H₄SH, held by S–Ti bonds (CF₃C₂H₄SH → C₃H₄SF₃* + ½ H₂)", "doubts": ["Some of these results are doubtful; see the notes after them."], "molecules_in_the_cell": 10, "molecules_per_nm2": 5.6, "height_Å": 6.5, "bonds_to_the_face": {"S–Ti": {"for_each_molecule": 2.0, "mean_Å": 2.61}}, "share_of_the_face_hidden_from_above": 1.0, "widest_opening_from_above_Å": 0.0, "widest_opening_with_one_missing_Å": 1.2, "energy_of_adding_the_first_eV": {"r²SCAN+rVV10": -1.69, "rev-vdW-DF2": -1.35, "optB88-vdW": -1.58, "spread": "0.34 eV (20%)"}, "loss_by_heat": {"equation": "C₃H₄F₃S* → C₃H₄F₃* + S*", "doubts": ["Like thiolates on this face pass their alkyl to a neighbour's S, over far lower tops. No such path was calculated here, so the layer may go sooner than this.", "Some of these results are doubtful; see the notes after them."], "reaction_energy_eV": {"r²SCAN+rVV10": 2.29, "rev-vdW-DF2": 2.46, "optB88-vdW": 2.33, "spread": "0.17 eV (7%)"}, "vibrations": "calculated and estimated", "notes_on_the_results": {"doubts": ["By r²SCAN+rVV10 at 400 °C its product mostly falls back, so its rate of crossing is an upper limit on its decomposing by this path.", "Bonds other than its own changed too, and the energies include that.", "In C₃H₄F₃S* → C₃H₄F₃* + S* nothing was followed to the gas. Its products lie where the path ended, which may be far above their lowest places. So the molecule may decompose nearly as fast as it crosses that top.", "The layer is crowded, in that its weakest molecule gains 0.6 eV less than a lone one in r²SCAN+rVV10. Any one molecule's loss can relieve that, so a fast loss may only thin the layer."]}}, "notes_on_the_results": {"doubts": ["The program warned of the cell with 5 molecules (density in vacuum).", "The program warned of the cell with 6 molecules (density in vacuum).", "The program warned of the cell with 7 molecules (density in vacuum).", "The program warned of the cell with 8 molecules (density in vacuum).", "The program warned of the cell with 9 molecules (density in vacuum).", "The program warned of the cell with 10 molecules (density in vacuum).", "The program warned of the cell with 11 molecules (density in vacuum)."]}}, "Al₂O₃": {"form": "a layer of C₃H₄SF₃ from CF₃C₂H₄SH, held by S–Al bonds, in place of some of the face's OH (CF₃C₂H₄SH + OH* → C₃H₄SF₃* + H₂O)", "molecules_in_the_cell": 3, "molecules_per_nm2": 2.7, "height_Å": 3.8, "bonds_to_the_face": {"S–Al": {"for_each_molecule": 1.0, "mean_Å": 2.3}, "F–Al": {"for_each_molecule": 0.3, "mean_Å": 2.31}}, "share_of_the_face_hidden_from_above": 0.76, "widest_opening_from_above_Å": 3.6, "widest_opening_with_one_missing_Å": 4.8, "face's_protons_left_in_the_cell": {"O–H": 5}, "energy_of_adding_the_first_eV": {"r²SCAN+rVV10": -0.09, "rev-vdW-DF2": -0.05, "optB88-vdW": -0.17, "HSE06-D3(BJ)": -0.19, "ωB97M-V": -0.12, "spread": "0.14 eV"}, "loss_by_heat": {"equation": "C₃H₄F₃S* + H* → CF₃C₂H₄SH", "doubts": ["Some of these results are doubtful; see the notes after them."], "reaction_energy_with_the_by_product_in_the_gas_eV": {"r²SCAN+rVV10": 1.15, "rev-vdW-DF2": 1.12, "optB88-vdW": 1.33, "HSE06-D3(BJ)": 1.14, "ωB97M-V": 1.14, "spread": "0.21 eV (18%)"}, "vibrations": "calculated", "notes_on_the_results": {"doubts": ["The layer is crowded, in that its weakest molecule gains 0.3 eV less than a lone one in r²SCAN+rVV10. Any one molecule's loss can relieve that, so a fast loss may only thin the layer."]}}, "notes_on_the_results": {"doubts": ["At 200 °C, with the inhibitor at 100 Pa and what it gives off at 0.1 Pa, this layer's free energy is about 0.2 eV a cell above that of a layer of 2 molecules, by r²SCAN+rVV10 and a lone molecule's thermal terms. So it would fill only with more of the inhibitor, or less of that gas."]}}}, "precursor_on_a_full_layer": {"TiN(100)": {"cell": "1.78 nm², with 270 atoms in the slab and its layer, 2×2 k-points and a cutoff of 570 eV", "whole_molecule": {"held_by": "no bond or hydrogen bond, going by distances", "shortest_distances_Å": {"its Cl to an inhibitor's F": 3.16}, "height_of_its_Mo_above_the_undisturbed_layer's_highest_heavy_atom_Å": 3.4, "bader_charge_of_the_bound_molecule_e": -0.05, "binding_energy_eV": {"r²SCAN+rVV10": -0.35, "rev-vdW-DF2": -0.29, "optB88-vdW": -0.46, "spread": "0.17 eV (49%)"}, "vibrations": "estimated", "desorption": {"log10_rate_constant_per_second": {"r²SCAN+rVV10": ["at once", "at once", "at once"], "rev-vdW-DF2": ["at once", "at once", "at once"], "optB88-vdW": ["at once", "at once", "at once"]}}}}, "Al₂O₃": {"note": "These take the layer as given, though r²SCAN+rVV10 doesn't show it to stay at 250 or 400 or 550 °C.", "cell": "1.11 nm², with 138 atoms in the slab and its layer, 1×1 k-points and a cutoff of 570 eV", "whole_molecule": {"held_by": "bonding of its Mo to an inhibitor's S and hydrogen bonding of its Cl to the face's H", "shortest_distances_Å": {"its Cl to the face's H": 2.11, "its Mo to an inhibitor's S": 2.5}, "height_of_its_Mo_above_the_undisturbed_layer's_highest_heavy_atom_Å": -2.5, "bader_charge_of_the_bound_molecule_e": -0.42, "binding_energy_eV": {"r²SCAN+rVV10": -1.85, "rev-vdW-DF2": -1.67, "optB88-vdW": -2.0, "HSE06-D3(BJ)": -1.95, "spread": "0.33 eV (18%)"}, "vibrations": "estimated", "desorption": {"log10_prefactor_per_second_at_400_C": 17.4, "log10_rate_constant_per_second": {"r²SCAN+rVV10": [0.9, 4.6, 6.9], "rev-vdW-DF2": [2.6, 5.9, 8.0], "optB88-vdW": [-0.5, 3.5, 6.0], "HSE06-D3(BJ)": [0.0, 3.9, 6.3], "spread": [3.1, 2.4, 2.0]}}}, "fastest_reaction_by_r²SCAN+rVV10_at_400_C": {"equation": "[C₃H₄F₃S]* + MoCl₅ → Cl* + [C₃H₄F₃S]MoCl₄, where the inhibitor's group is in square brackets", "sort": "an attack at the S that anchors the inhibitor, with a ligand going to the face's Al", "reaction_energy_with_the_by_product_in_the_gas_eV": {"r²SCAN+rVV10": -0.57, "rev-vdW-DF2": -0.6, "optB88-vdW": -0.41, "HSE06-D3(BJ)": -0.66, "spread": "0.25 eV (44%)"}, "vibrations": "estimated", "notes_on_the_results": {"doubts": ["Its energy rises all the way to its products, with no transition state.", "In the learned potential its products didn't keep the equation's bonds while they lay together on the surface, so only their energy apart is given."]}}, "other_reactions": [{"equation": "O–H* + MoCl₅ → O–MoCl₄* + HCl", "doubts": ["Some of these results are doubtful; see the notes after them."], "r²SCAN+rVV10": {"reaction_energy_with_the_by_product_in_the_gas_eV": -0.38}, "notes_on_the_results": {"doubts": ["Its saddle wasn't followed down to the reactants and the products.", "In the learned potential its products didn't keep the equation's bonds while they lay together on the surface, so only their energy apart is given.", "Other bonds changed too, or an inhibitor was pushed up, and the energies include that."]}}]}}, "precursor_on_a_layer_with_one_molecule_missing": {"TiN(100)": {"cell": "1.78 nm², with 259 atoms in the slab and its layer, 2×2 k-points and a cutoff of 570 eV", "whole_molecule": {"held_by": "no bond or hydrogen bond, going by distances", "shortest_distances_Å": {"its Cl to an inhibitor's H": 2.58}, "height_of_its_Mo_above_the_undisturbed_layer's_highest_heavy_atom_Å": 2.3, "bader_charge_of_the_bound_molecule_e": -0.2, "binding_energy_eV": {"r²SCAN+rVV10": -0.59, "rev-vdW-DF2": -0.41, "optB88-vdW": -0.63, "spread": "0.22 eV (37%)"}, "vibrations": "estimated", "desorption": {"log10_rate_constant_per_second": {"r²SCAN+rVV10": [12.5, "at once", "at once"], "rev-vdW-DF2": ["at once", "at once", "at once"], "optB88-vdW": [12.2, "at once", "at once"]}}}, "other_reactions": [{"equation": "MoCl₅ → MoCl₄* + Cl*", "doubts": ["Some of these results are doubtful; see the notes after them."], "r²SCAN+rVV10": {"reaction_energy_eV": -1.26}, "notes_on_the_results": {"doubts": ["Its product is a neutral MoCl₄ with no bond to the face or the layer, which could desorb. That wasn't calculated, so its rate isn't that of anything's staying, and leaves out any escape before that product falls back."]}}]}, "Al₂O₃": {"note": "These take the layer as given, though r²SCAN+rVV10 doesn't show it to stay at 250 or 400 or 550 °C.", "cell": "1.11 nm², with 129 atoms in the slab and its layer, 1×1 k-points and a cutoff of 570 eV", "whole_molecule": {"held_by": "bonding of its Mo to an inhibitor's S and hydrogen bonding of its Cl to the face's H", "shortest_distances_Å": {"its Cl to the face's H": 2.12, "its Mo to an inhibitor's S": 2.49}, "height_of_its_Mo_above_the_undisturbed_layer's_highest_heavy_atom_Å": -1.9, "bader_charge_of_the_bound_molecule_e": -0.46, "binding_energy_eV": {"r²SCAN+rVV10": -1.94, "rev-vdW-DF2": -1.76, "optB88-vdW": -2.04, "HSE06-D3(BJ)": -2.03, "spread": "0.28 eV (14%)"}, "vibrations": "estimated", "desorption": {"log10_prefactor_per_second_at_400_C": 17.4, "log10_rate_constant_per_second": {"r²SCAN+rVV10": [0.0, 3.9, 6.3], "rev-vdW-DF2": [1.8, 7.5], "optB88-vdW": [-0.9, 3.2, 5.7], "HSE06-D3(BJ)": [-0.8, 3.2, 5.8]}}}, "other_reactions": [{"equation": "O–H* + MoCl₅ → O–MoCl₄* + HCl", "doubts": ["Some of these results are doubtful; see the notes after them."], "r²SCAN+rVV10": {"reaction_energy_with_the_by_product_in_the_gas_eV": -0.65}, "notes_on_the_results": {"doubts": ["Its saddle wasn't followed down to the reactants and the products."]}}]}}, "comparison": {"about": "These are calculated steps on ideal slabs, and no forecast of whether or where a film grows, even where the methods agree. A rule that we built on such steps called 22 of 50 published cases of selective deposition rightly (44%), where always saying “no selectivity” gets 25. What follows comes from the same states as the rates above. The precursor's uptake is how often an empty site gains it for at least a second. Where the bound molecule stays that long, every collision is assumed to count, less any that a calculated saddle before that state turns back. Otherwise it's the collisions times the chance of its likeliest reaction that leaves its central atom there. It has a range where a product can fall back or carry that atom off, or where the whole molecule, if it ignored its neighbours, would fill most sites but leaves within a second, as the further step that uses that state up takes a second or no time. Where r²SCAN+rVV10 has a by-product leave within that second, its calculated exit is the further step, and gives no range. By our own criterion the inhibitor stays where a lone molecule takes the layer's form within 100 s at 100 Pa, and then can't return to the gas within a second. A form that loses an H to a metal, or an acidic one to a bare metallic nitride's N or a metal's adsorbed O (whose hop to the metal is assumed), stays instead unless it's over 0.2 eV uphill in free energy, with that H adsorbed or gone as H₂ at 0.1 Pa, and always where we lack the H's energy. The layer is then taken to be complete, unless heat removes one of its molecules, or takes one over the top of a scission on a metal (other than a β hydrogen's), within a second, which may only thin it, and the precursor then has no rate. Nor has it where a form that wouldn't last crosses such a top, or loses one of two fragments other than H, sooner than it returns to the gas. Otherwise, where no form stays the surface is taken to be clean, though a few molecules may still break there, and where only another form does, whose layer wasn't calculated, the precursor has no rate. A layer is full by our own cut-off on what a further molecule gains, and a missing molecule's site is as it was before the inhibitor came. Further bonds, cross-links and reactions of a molecule's leftover ligands are left out, and only a few sorts of loss were searched. A form that has given off a by-product is assumed not to return, though on a hydroxylated oxide it might, by taking a neighbouring OH's proton.", "the_inhibitor's_fate": {"TiN(100)": {"note": "These leave out a possible way of decomposing, which wasn't searched.", "r²SCAN+rVV10": ["stays", "stays", "stays unless it decomposes"], "rev-vdW-DF2": ["stays", "stays but may not fill its layer", "stays but may not fill its layer"], "optB88-vdW": ["stays", "stays", "stays unless it decomposes"]}, "Al₂O₃": {"r²SCAN+rVV10": ["thins or decomposes", "thins or decomposes", "thins or decomposes"], "rev-vdW-DF2": ["reacts too slowly to stay", "reacts too slowly to stay", "thins or decomposes"], "optB88-vdW": ["thins or decomposes", "thins or decomposes", "thins or decomposes"], "HSE06-D3(BJ)": ["thins or decomposes", "thins or decomposes", "thins or decomposes"], "ωB97M-V": ["thins or decomposes", "thins or decomposes", "thins or decomposes"]}}, "log10_of_the_precursor's_uptake_on_TiN(100)_over_that_on_Al₂O₃": {"without the inhibitor": {"r²SCAN+rVV10": [0.0, 0.0, 0.0], "rev-vdW-DF2": [0.0, 0.0, 0.0], "optB88-vdW": [0.0, 0.0, 0.0], "spread": [0.0, 0.0, 0.0]}}, "at_400_C": {"the inhibitor": "By r²SCAN+rVV10, on TiN(100) the inhibitor stays, and on Al₂O₃ it thins or decomposes. On TiN(100) the layer's form lasts only if the H that it loses is carried off. On TiN(100) the layer may decompose far sooner than calculated, by a scission that wasn't searched. On TiN(100) no rate is given for the layer's loss by H₂. On Al₂O₃ heat removes a better-held molecule of the layer in about 10^-11 s (C₃H₄F₃S* + H* → CF₃C₂H₄SH, +1.1 eV). What that leaves can differ from the calculated gap. By rev-vdW-DF2, on Al₂O₃ it reacts too slowly to stay.", "without the inhibitor": "By r²SCAN+rVV10, on TiN(100) the precursor binds by 6.6 eV and stays, and is assumed to be taken up at every collision, which is an upper limit, as any barrier on its way in is left out. On Al₂O₃ the precursor is taken up by reacting (O–H* + MoCl₅ → O–MoCl₄* + HCl), at about 10^4 s⁻¹. On Al₂O₃ part of that reaction's way has no calculated top, so the rate may be too high. Its calculated uptake is within tenfold on the two by all 3 methods. It's over 1 s⁻¹ on both by all 3 methods."}}, "run_times": {"about": "Measured hours of all the calculations that this pair draws on, most of which other records share. A card is a GPU.", "programs": ["dft", "dft", "PET-MAD-S 1.6.0", "dft-python", "simple-dftd3 1.7"], "r²SCAN+rVV10": {"core_hours": 3038.51}, "rev-vdW-DF2": {"core_hours": 231.67}, "optB88-vdW": {"core_hours": 264.7}, "HSE06-D3(BJ)": {"core_hours": 47.53, "card_hours": 0.09}, "ωB97M-V": {"core_hours": 71.21, "card_hours": 0.02}, "searches, and other runs": {"core_hours": 978.41, "card_hours": 0.33}}}